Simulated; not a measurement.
{"formula": "MnIn2AlS6", "space_group": "C2/c", "property": "magnetic ordering temperature, exchange couplings and magnons", "method": {"name": "r²SCAN fit to collinear orders' energies, with a classical Monte Carlo", "program": "The DFT code and UppASD 6.0.2", "known_error": "On insulators in our tests, it came within a quarter of the measured ordering temperature for 8 of 17, and was mostly too high."}, "notes": ["These values belong to the calculated collinear order, which may well not be the real one, and another order would have others.", "The couplings are from the energies of collinear orders, with the relaxed crystal held. 10 runs were made, in cells of up to 40 atoms. The k-meshes have 24 to 48 points. The order's distortion, which is averaged out of the structure, is left out of these runs too. It lowers the calculated order, so the model can understate that order's stability and its ordering temperature.", "The Curie–Weiss temperature is much rougher than an ordering temperature, and can have the wrong sign where couplings compete.", "With the same couplings, quantum spins S would have mean-field and Curie–Weiss temperatures (S + 1)/S times as large as these classical ones.", "For Cr, Mn, Fe and Ni, r²SCAN's couplings are about 1.2 to 2.2 times too strong (judging by Alaei et al., arXiv:2504.15764). Classical spins order too low, which partly hides that in the temperature.", "The remaining notes are on the crystal's structure and ground state.", "r²SCAN can choose the wrong magnetic order, or give one to a crystal that really has none."], "caution": "Some of these results are doubtful; see the notes after them.", "structure": {"cell": {"a": 11.94, "b": 10.813, "c": 6.6, "beta": 95.35}, "sites": [["Mn", "4e", 0, 0.0855, 0.25], ["In", "8f", 0.1824, 0.4018, 0.2855], ["Al", "4e", 0, 0.7521, 0.25], ["S", "8f", 0.108, 0.0823, 0.6238], ["S", "8f", 0.1115, 0.2256, 0.0811], ["S", "8f", 0.1297, 0.3946, 0.6373]], "relaxed_in": "r²SCAN", "starting_structure": "a calculated one from the Alexandria database"}, "values": {"neel_temperature_K": null}, "ground_state": {"method": "r²SCAN", "program": "dft", "energy_above_hull_meV_per_atom": 84, "magnetic_order": "antiferromagnetic"}, "notes_on_the_results": {"notes": ["The fit is too poor for any of the figures below to be given as a value. Such a misfit comes from couplings of more than two spins, from orbitals that are filled differently in different orders, or from longer couplings than could be fitted.", "They are fitted to E = −Σ J e·e over pairs of unit vectors, so a positive J favours parallel spins. There are 3 couplings, out to 7.5 Å, which take in those of longer bonds. Of the couplings, 2 are too small to tell from none, and taken as none. The fit misses the energies by 1.4 meV per spin, where those energies span 4.5 meV per spin. The spins are Mn 4.0 μB, by the orders' net moments.", "The chief couplings in meV, each with the first atom's number of such neighbours and how their spins lie: Mn–Mn −1.62 (2 at 3.78 Å, half opposed).", "All of one atom's couplings add up to: Mn 0.00 meV. In such a sum each counts as positive where it favours this order. In the model, parallel spins lie 1.6 meV per spin above this order, with the structure held.", "Cooled in UppASD, the model ends in a spiral or canted state, 1.6 meV per spin below this order. In that state the Mn–Mn pairs at 3.78 Å that are parallel in this order have a mean cosine of −1.00. The gain is under twice what the fit misses its own energies by, so it doesn't show which state is really lower.", "In a classical Monte Carlo (UppASD) the cooled state orders at 0.39 K, against 13 K in mean field. That state isn't the collinear order that was calculated. Its couplings of over a twentieth of the strongest join the spins only into chains. The Monte Carlo's figure then rests on what little holds the order together, and on the shape of the sample that was simulated, so it isn't given as a value. Whether and where the real crystal orders would also depend on quantum fluctuations and on the anisotropy, which is left out. The Curie–Weiss temperature is −13 K for these classical spins.", "The remaining notes are on the crystal's structure and ground state.", "In its magnetic order, a distortion strains the crystal by up to 0.2%, which is averaged out in the structure that is given.", "Without a U, the gap in r²SCAN of a compound with moments on an open d shell can be several times too narrow."]}, "run_times": {"this_property": ["r²SCAN single point, 10 runs (spin-polarised): from 11 s (20 atoms, 48 k-points) to 27 s (40 atoms, 24 k-points) on 16 vCPUs, summing to 3.0 min.", "UppASD, classical Heisenberg Monte Carlo temperature scan with the model's ground state (4 spins and 4 couplings per cell, supercells of some thousands of spins): 67 s on 16 vCPUs (Intel Xeon).", "Together these used 67 vCPU-minutes."]}}